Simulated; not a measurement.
{"formula": "NaNiO2", "space_group": "C2/m", "property": "the elastic constants, and the bulk, shear and Young's moduli", "method": {"name": "small strains, starting from the crystal as relaxed in MS2", "program": "VASP 6.6.1", "run_in": "MS2", "as_run": ["VASP strained the relaxed crystal, in MS2."], "in_general": "The cell is strained slightly along each independent direction, its atoms are relaxed, and the elastic constants are read from the stresses, in the ground state's own method and magnetic order. The moduli are Hill's means for a dense polycrystal at 0 K. They say how a perfect crystal gives at first, and nothing of when it yields or breaks. Our DFT code, VASP or ABINIT gives the forces and stresses, and our own scripts fit the constants to them. Outside our DFT code they also relax the atoms, and they correct VASP's stress for its cutoff."}, "notes": ["VASP strained the relaxed crystal, in MS2."], "caution": "Some of these results are doubtful; see the notes after them.", "structure": {"cell": {"a": 5.329, "b": 2.816, "c": 5.56, "beta": 110.86}, "sites": [["Na", "2a", 0, 0, 0], ["Ni", "2d", 0, 0.5, 0.5], ["O", "4i", 0.2139, 0, 0.6969]], "relaxed_in": "MS2", "starting_structure": "a measured one from the Crystallography Open Database"}, "values": {"bulk_modulus_in_GPa": null, "shear_modulus_in_GPa": null, "Young's_modulus_in_GPa": null}, "notes_on_the_results": {"notes": ["Stiffness: no reliable result. A strained cell lies 0.2 meV per atom lower than it would if its stress were linear in the strain, so the stresses give no reliable elastic constants. That can happen where a strain lets an open shell's orbitals or spins settle into another state, or where the crystal is near an instability.", "A linear fit to the stresses all the same gives, in GPa, C₁₁ = 216, C₁₂ = 79.7, C₁₃ = 60.4, C₂₂ = 352, C₂₃ = 74.0, C₃₃ = 220, C₄₄ = 73.3, C₅₅ = 70.1, C₆₆ = 91.0, C₁₅ = 0.8, C₂₅ = 22.0, C₃₅ = 12.3, C₄₆ = 21.6 (atoms relaxed under strains of about 1%, x along a and y in the plane of a and b). Hill's mean of those gives a bulk modulus of 131 GPa and a shear modulus of 82.0 GPa. These numbers may be far off, and don't count as results."]}, "run_times": {"this_calculation": ["The learned potential PET-OMat, finite-difference Hessian to precondition DFT's relaxation, 9 runs (4 atoms): 9 to 10 s each on 4 vCPUs, summing to 85 s.", "VASP, MS2 relaxation in a fixed cell for the elastic constants, 5 runs (4 atoms, 1,575 k-points, spin-polarised): from 9.4 min (2 steps) to 16 min (3 steps) on 16 vCPUs (AMD EPYC), summing to 62 min.", "VASP, MS2 relaxation in a fixed cell for the elastic constants, 4 runs (4 atoms, 1,575 k-points, spin-polarised, 3 steps): 11 to 13 min each on 32 vCPUs (AMD EPYC), summing to 47 min.", "Together these used 42 vCPU-hours."]}}